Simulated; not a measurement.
{"formula": "TaAu3", "space_group": "P-6m2", "property": "plasma frequency and Fermi velocity", "method": {"name": "r²SCAN", "program": "The DFT code and BoltzTraP2 26.3.1", "known_error": "In our tests on 28 metals, its plasma frequencies missed the measured ones by 13% in the median and were mostly too high, most of all in the magnets Fe and FeSn, at 1.7 and 2.6 times the measured."}, "notes": ["BoltzTraP2 interpolated the bands from 208 irreducible k-points. The sums over the Fermi surface are at 300 K, without spin–orbit coupling. The plasma frequency is Drude's, unscreened. All electrons are taken to have one mean free path λ, which isn't calculated. Correlations that make electrons heavier are left out."], "caution": "The crystal's structure or ground state is in some doubt; see the notes after the results.", "values": {"plasma_frequency_eV": 5.71, "rms_fermi_velocity_1e5_m_per_s": 7.29, "resistivity_times_mean_free_path_1e-16_ohm_m2": 11.5, "lowest_plasma_frequency_eV": 4.81, "highest_plasma_frequency_eV": 6.11, "resistivity_times_mean_free_path_along_best_axis_1e-16_ohm_m2": 10.5, "resistivity_times_mean_free_path_along_worst_axis_1e-16_ohm_m2": 14.4}, "structure": {"cell": {"a": 2.941, "c": 9.42}, "sites": [["Ta", "1a", 0, 0, 0], ["Au", "1b", 0, 0, 0.5], ["Au", "2h", "1/3", "2/3", 0.2419]], "relaxed_in": "r²SCAN", "starting_structure": "a calculated one from the Alexandria database"}, "ground_state": {"method": "r²SCAN", "program": "dft", "energy_above_hull_meV_per_atom": 63, "magnetic_order": "none"}, "notes_on_the_results": {"notes": ["The plasma frequency is 6.11 eV in the ab plane and 4.81 along c, with a root mean square of 5.71. On their own k-mesh, these sums have 0.41 states per eV and atom at the Fermi level.", "The resistivity times λ is 10.5 × 10⁻¹⁶ Ω m² in the ab plane and 14.4 along c, with a harmonic mean of 11.5.", "The remaining notes are on the crystal's structure and ground state.", "Another structure of this formula, one from Alexandria in space group P4/mmm, lies 61 meV per atom below the crystal."]}, "run_times": {"this_property": ["r²SCAN single point with band energies, 3 runs (4 atoms, 845 k-points): from 15 s (bands at 90 k-points) to 28 s (bands at 320 k-points) on 4 vCPUs (Intel Xeon), summing to 60 s.", "BoltzTraP2, band interpolation and Boltzmann transport, 2 runs (4 atoms, 4 bands): 10 s (90 irreducible k-points) and 10 s (208 irreducible k-points) on 4 vCPUs (AMD EPYC).", "Together these used 5.3 vCPU-minutes."]}}